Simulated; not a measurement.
{"formula": "Pd3Pt3Sn2", "space_group": "Pmmm", "property": "relaxed structure and formation energy", "method": {"name": "r²SCAN", "program": "our DFT code", "known_error": "On alloys and other crystals with few anions or none in our tests, it missed measured formation enthalpies by 0.05 eV per atom and volumes by 1.5% on average. Its competing phases and elements may have used one too. Put on one zero, their energies agreed within 0.13 meV per atom in nine of ten, but about one magnetic run in fifty ended in another state."}, "notes": ["A learned potential took the relaxation's first steps, and DFT finished it. No distortion of lower symmetry was looked for, except any that an order of spins or orbitals brings, so the crystal may be unstable against one.", "The values with spin–orbit coupling rest on a further run, with no atom moved. All the others leave it out. In our tests on six compounds, our DFT code and VASP differed by 0.01 eV per atom on average in the coupling's effect on the formation energy.", "The hull is built from a list of measured and predicted phases of these elements, in the same method. Most of those were relaxed by a learned potential and then loosely by DFT, which in a few left the potential's cell as it was.", "In our tests the cohesive energies of 22 transition metals missed by 0.4 eV per atom on average, and a compound carries its elements' errors in proportion.", "The states at the Fermi level are averaged over about 0.1 eV.", "A label such as Pd1 counts that element's sites, in the structure's order.", "The formation energy is relative to fcc Pd (ferromagnetic in r²SCAN, unlike the real metal; the moments lower that metal by about 10 meV per Pd atom), fcc Pt and grey Sn.", "Our list of phases has no other structure of this formula, so none was compared.", "The relaxed crystal is itself among the listed phases, one from the Materials Project.", "r²SCAN puts grey tin, the reference for Sn, about 0.1 eV per atom too far below white tin, the metal (against the real difference in Mehl et al., arXiv:2010.07168). So a metal's formation energy can be about 0.1 eV too high for each Sn atom, as our fit to measured intermetallics also finds, with a wide scatter. That changes its energy above the hull only where elemental Sn is a competing phase."], "structure": {"cell": {"a": 4.006, "b": 4.027, "c": 8.004}, "sites": [["Pd", "1a", 0, 0, 0], ["Pd", "2s", 0.5, 0, 0.2498], ["Pt", "1c", 0, 0, 0.5], ["Pt", "1f", 0.5, 0.5, 0], ["Pt", "1h", 0.5, 0.5, 0.5], ["Sn", "2r", 0, 0.5, 0.2483]], "relaxed_in": "r²SCAN", "before_relaxation": {"source": "a calculated one from the Materials Project", "space_group": "Pmmm", "cell": {"a": 4.012, "b": 4.027, "c": 8.018}, "sites": [["Pd", "1a", 0, 0, 0], ["Pd", "2s", 0.5, 0, 0.2499], ["Pt", "1c", 0, 0, 0.5], ["Pt", "1f", 0.5, 0.5, 0], ["Pt", "1h", 0.5, 0.5, 0.5], ["Sn", "2r", 0, 0.5, 0.2482]]}}, "values": {"formation_energy_eV_per_atom": -0.464, "energy_above_hull_meV_per_atom": 0, "cohesive_energy_eV_per_atom": 4.95, "band_gap_eV": 0.0, "states_at_fermi_level_per_eV_per_atom": 0.22, "unenhanced_sommerfeld_coefficient_mJ_per_K2_per_mol_of_atoms": 0.52, "density_g_per_cm3": 14.69, "volume_Å3_per_atom": 16.14, "magnetic_order": "none", "formation_energy_with_spin_orbit_eV_per_atom": -0.439, "band_gap_with_spin_orbit_eV": 0.0, "states_at_fermi_level_with_spin_orbit_per_eV_per_atom": 0.27, "dimensions_of_bonding": 3, "is_polar": false, "nearest_neighbours_Å": {"Pt–Sn": 2.82, "Pd–Pd": 2.83, "Pd–Pt": 2.83, "Pd–Sn": 2.83}, "neighbours": {"Pd1": "4 Sn at 2.83 Å, 4 Pd at 2.83 Å and 4 Pt at 2.84 Å [cuboctahedron]", "Pd2": "2 Pd at 2.83 Å, 6 Pt (2 at 2.83 and 4 at 2.84 Å) and 4 Sn at 2.84 Å [cuboctahedron]", "Pt1": "4 Pd at 2.83 Å, 4 Pt at 2.84 Å and 4 Sn at 2.85 Å [cuboctahedron]", "Pt2": "4 Sn at 2.82 Å and 8 Pd at 2.84 Å [cuboctahedron]", "Pt3": "4 Pd at 2.84 Å, 4 Pt at 2.84 Å and 4 Sn at 2.84 Å [cuboctahedron]", "Sn": "6 Pt (2 at 2.82, 2 at 2.84 and 2 at 2.85 Å) and 6 Pd (2 at 2.83 and 4 at 2.84 Å) [cuboctahedron]"}, "shortest_distances_of_other_pairs_Å": {"Sn–Sn": 3.97}, "lowest_mixture_of_other_formulas": [{"formula": "Pd2PtSn", "space_group": "P4/mmm", "share_of_atoms": 0.5, "formation_energy_eV_per_atom": -0.481, "structure_is_from": "Alexandria"}, {"formula": "Pt2PdSn", "space_group": "P4/mmm", "share_of_atoms": 0.5, "formation_energy_eV_per_atom": -0.448, "structure_is_from": "OQMD"}], "energy_above_that_mixture_meV_per_atom": 0}, "notes_on_the_results": {"notes": ["No lower state came from starting with parallel spins.", "Its electrons could fill whole bands, but these overlap the next by at least 0.81 eV."]}, "run_times": {"relaxation_and_ground_state": ["The learned potential PET-MAD, first guess at the structure, which DFT may not use (8 atoms): 17 s on 4 vCPUs (AMD EPYC).", "Our DFT code, r²SCAN single point, 5 runs (8 atoms): from 11 s (64 k-points, spin-polarised) to 34 s (648 k-points) on 4 vCPUs (AMD EPYC), summing to 96 s.", "Our DFT code, r²SCAN relaxation (8 atoms, 294 k-points, 4 steps): 9 s on 16 vCPUs (AMD EPYC).", "Our DFT code, r²SCAN single point with band energies (8 atoms, 392 k-points, bands at 292 k-points): 15 s on 16 vCPUs (AMD EPYC).", "Our DFT code, r²SCAN single point with density of states (8 atoms, 144 k-points, 1,152-point k-mesh for the density of states): 31 s on 4 vCPUs (AMD EPYC).", "Our DFT code, r²SCAN+SOC single point with density of states (8 atoms, 144 k-points, 1,152-point k-mesh for the density of states): 24 s on 16 vCPUs (AMD EPYC).", "Together these used 22 vCPU-minutes."]}}